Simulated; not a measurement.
{"material": "P6₃/mmc CrSb(10-11) on Fm-3m TiN(100)", "family": "joints between two conductors", "design": {"substrate": "TiN", "film": "CrSb", "fit": 1}, "method": "One abrupt interface between two stoichiometric slabs in vacuum, at 0 K, with the film strained to the substrate. Indices are on the axes of each space group's standard setting. Each crystal was relaxed beforehand in r²SCAN+rVV10 in VASP. The learned potential PET-MAD ranked its faces and endings, and with D3 chose the arrangement, and but for magnetic metals and some other magnets set the film's thinning and inner displacements and each slab's far face, which DFT holds as they are. r²SCAN+rVV10 in our DFT code (PAW, 480 eV, dipole correction) relaxed up to 6 Å on each side of the interface, and the same atoms of each slab alone, for up to three pairs of endings. The values are those of the pair with the highest work of separation less the cost of its two cuts, which is the potential's less what the bare slabs gain in DFT.", "check_against_measurements": {"summary": "The works were compared with published values for 30 pairs. The 6 pairs of solid elements, whose values rest on estimated surface energies, were 0.27 J/m² off (root mean square), but the 24 of a metal on a carbide, nitride or boride, mostly measured as liquid drops and then raised by 28% (the median by which the solid metals' calculated surface energies exceed their liquids' measured surface tensions), were 1.3 J/m² too high on average, and their differences hardly beat predicting none (1.15 against 1.26 J/m²). The work functions of 41 faces, nearly all of elements, were 0.31 eV off, and 0.11 eV too low on average. Works between other compounds, and the distance, are unchecked. About a fifth of the library was added after this comparison: most of its magnets, ordered alloys and semimetals, every crystal of over 24 atoms, and those with Pr, Nd or a noble gas.", "properties": {"work of separation": {"bar": "missed, with an error in a change of 1.18 J/m², against a bar of 0.45 and 1.44 for predicting no change", "least_change_taken_as_resolved": "1.45 J/m²"}, "contact potential": {"bar": "missed, with an error in a change of 0.41 eV, against a bar of 0.30 and 0.82 for predicting no change", "least_change_taken_as_resolved": "0.45 eV"}}}, "warnings": ["r²SCAN often makes a magnetic metal's moments too large, as it may CrSb's.", "Nothing tests how far the two crystals would react in time, or whether this interface could be grown. Other faces, endings or oxygen contents can give very different values."], "substrate": {"formula": "TiN", "space_group": "Fm-3m", "lattice_lengths_A": [4.233, 4.233, 4.233], "face": "(100)", "cells_in_the_ending": 1, "outer_planes_before_relaxing": "TiN, TiN at 2.1 Å", "on_the_relaxed_bare_face": "each element's outermost atom lies at a depth of 0.0 Å for N and 0.2 Å for Ti", "bare_work_function_eV": 2.84}, "film": {"formula": "CrSb", "space_group": "P6_3/mmc", "lattice_lengths_A": [4.161, 4.161, 5.501], "face": "(10-11)", "cells_in_the_ending": 1, "outer_planes_before_relaxing": "Cr, CrSb at 1.4 Å, Sb at 1.8 Å", "on_the_relaxed_bare_face": "each element's outermost atom lies at a depth of 0.0 Å for Cr and 1.1 Å for Sb", "space_group_note": "The group is that without the spins. The cell was relaxed in a magnetic order of lower symmetry.", "note": "The lattice lengths are the unstrained crystal's, and the bare levels the strained film's.", "bare_work_function_eV": 3.52}, "fit": "1 cell of CrSb(10-11) on 3 of TiN(100), with [1-210] along [001], in 26.9 Å² and 52 atoms; the film is strained by +1.7% and −3.5% in the plane and +0.9% along its normal", "values": {"work_of_separation_J_per_m2": 2.05, "shortest_distance_across_A": 1.94, "contact_potential_eV": 0.68}, "standard_errors": {}, "definitions": {"work_of_separation_J_per_m2": "The energy to part the interface into two relaxed slabs, with the film still strained.", "shortest_distance_across_A": "The shortest distance between an atom of the substrate and one of the film.", "contact_potential_eV": "The film's work function less the substrate's, on the bare faces that join."}, "search": ["the learned potential PET-MAD, with D3's dispersion, relaxed 32 placings of 2 pairs of endings, and has a work of separation of 3.02 J/m² for this one", "TiN ends, before relaxing and in one cell of its face, in TiN, TiN at 2.1 Å", "CrSb ends, before relaxing and in one cell of its face, in Cr, CrSb at 1.4 Å, Sb at 1.8 Å", "the potential has no spin, and was given V in place of Cr", "in the search, magnetic CrSb kept its bulk's structure throughout"], "other_endings": [], "bonding": "shortest distance across 1.94 Å (Cr–N, the film's atom first); contacts within 1.17 times their covalent radii and 0.7 Å of both atoms' shortest: Cr–N 3.7 per nm² at 1.94 Å, Sb–Ti 3.7 per nm² at 3.01 Å, Cr–Ti 3.7 per nm² at 3.30 Å", "magnetism": ["bulk CrSb is antiferromagnetic, with 3.4 µB on Cr, which came lowest from 6 collinear starts in VASP's r²SCAN before it was relaxed, by 107 meV for each magnetic atom; longer and non-collinear orders weren't tried, and the real crystal's may differ", "in our DFT code's spheres, which differ from VASP's, its magnetic atoms nearest the interface have 2.5 µB on Cr, against 3.7 µB on Cr at the bare face; inside the slab they have 3.1 µB on Cr", "CrSb's cells are counted as magnetic ones, and its slab's moments needn't cancel", "with spins started as in the bulk, the joined cell has −0.7 µB, and its parts −0.7"], "moments_of_the_structures_atoms_bohr_magnetons": [0.01, -0.0, -0.01, 0.0, -0.0, 0.0, 0.01, -0.0, -0.01, 0.01, 0.0, 0.01, -0.01, -0.0, 0.0, 0.0, 0.02, 0.0, 0.02, -0.01, -0.09, 0.01, 0.05, -0.04, 0.01, -0.0, -0.01, 0.0, -0.0, 0.0, 0.01, -0.0, -0.01, 0.01, -0.03, 0.01, -0.11, -3.5, 0.08, 3.04, 0.01, -3.13, 0.02, 3.14, -0.01, -3.1, -0.0, 3.15, -0.01, -3.1, -0.02, 2.53], "structure": {"cell_A": [[2.993, 2.993, 0.0], [-5.986, 2.993, 0.0], [0.0, 0.0, 38.4]], "symbols": "Ti N Ti N Ti N Ti N Ti N Ti N Ti N Ti N Ti N Ti N Ti N Ti N Ti N Ti N Ti N Ti N Ti N Ti N Sb Cr Sb Cr Sb Cr Sb Cr Sb Cr Sb Cr Sb Cr Sb Cr", "substrate_atoms": 36, "positions_from_the_learned_potential_A": [[-1.5, 4.49, 7.72], [-2.99, 2.99, 7.54], [-3.0, 2.99, 9.72], [-1.5, 4.49, 9.7], [-1.5, 4.49, 11.8], [-2.99, 2.99, 11.83], [-2.99, 2.99, 13.94], [-1.5, 4.49, 13.91], [-1.49, 4.48, 16.03], [-3.0, 3.0, 16.06], [-2.95, 2.95, 18.15], [-1.49, 4.48, 18.11], [-4.49, 4.49, 7.72], [-5.98, 2.99, 7.54], [2.99, 2.99, 9.72], [-4.49, 4.49, 9.7], [1.49, 1.5, 11.8], [-2.99, 5.98, 11.83], [2.99, 2.99, 13.94], [-4.49, 4.49, 13.93], [1.5, 1.5, 16.07], [-5.98, 2.99, 16.05], [-2.98, 5.97, 18.12], [1.49, 1.5, 18.1], [-1.5, 1.49, 7.72], [0.0, 2.99, 7.54], [-0.0, 2.99, 9.72], [-1.5, 1.49, 9.7], [-1.5, 1.5, 11.8], [-0.0, 2.99, 11.83], [-0.01, 3.0, 13.94], [-1.49, 1.49, 13.92], [-1.51, 1.5, 16.04], [0.0, 2.99, 16.05], [-0.06, 3.05, 18.14], [-1.51, 1.51, 18.13], [-2.24, 5.22, 30.86], [-2.5, 2.49, 30.61], [0.23, 2.75, 30.35], [-4.07, 4.06, 29.09], [-2.39, 2.38, 27.82], [0.35, 2.64, 27.57], [-2.91, 5.9, 27.31], [-1.23, 4.21, 26.04], [0.46, 2.53, 24.78], [-2.8, 5.78, 24.52], [-3.06, 3.05, 24.27], [-1.37, 1.37, 23.0], [-2.68, 5.67, 21.73], [-2.94, 2.94, 21.48], [-0.21, 3.2, 21.23], [1.47, 1.52, 19.96]], "relaxed_positions_A": [[-1.5, 4.49, 7.72], [-2.99, 2.99, 7.54], [-3.0, 2.99, 9.72], [-1.5, 4.49, 9.7], [-1.5, 4.49, 11.8], [-2.99, 2.99, 11.83], [-2.99, 2.99, 13.94], [-1.5, 4.49, 13.9], [-1.49, 4.48, 16.02], [-3.0, 2.99, 16.07], [-2.95, 2.95, 18.13], [-1.5, 4.49, 18.12], [-4.49, 4.49, 7.72], [-5.98, 2.99, 7.54], [2.99, 2.99, 9.72], [-4.49, 4.49, 9.7], [1.49, 1.5, 11.8], [-2.99, 5.98, 11.83], [2.99, 2.99, 13.95], [-4.49, 4.49, 13.92], [1.49, 1.5, 16.06], [-5.99, 2.99, 16.07], [-2.99, 5.98, 18.08], [1.5, 1.49, 18.15], [-1.5, 1.49, 7.72], [0.0, 2.99, 7.54], [-0.0, 2.99, 9.72], [-1.5, 1.49, 9.7], [-1.5, 1.5, 11.8], [-0.0, 2.99, 11.83], [-0.0, 2.99, 13.95], [-1.5, 1.5, 13.91], [-1.5, 1.5, 16.02], [-0.0, 2.99, 16.06], [-0.04, 3.03, 18.14], [-1.5, 1.5, 18.14], [-2.21, 5.2, 30.75], [-2.47, 2.47, 30.49], [0.26, 2.73, 30.24], [-4.04, 4.04, 28.97], [-2.36, 2.36, 27.7], [0.37, 2.62, 27.45], [-2.88, 5.87, 27.2], [-1.2, 4.19, 25.93], [0.5, 2.49, 24.66], [-2.76, 5.75, 24.41], [-3.03, 3.02, 24.23], [-1.34, 1.34, 22.91], [-2.63, 5.63, 21.63], [-2.92, 2.92, 21.43], [-0.22, 3.21, 21.14], [1.54, 1.46, 20.09]], "largest_force_eV_per_A": 0.036}, "run_times": ["structure search with the learned potential PET-MAD and D3 (52 atoms): 139 s on 16 vCPUs (AMD EPYC).", "r²SCAN+rVV10 relaxation of a slab in our DFT code, 3 runs (16 to 52 atoms): 49 to 531 s each on 16 vCPUs (AMD EPYC).", "r²SCAN+rVV10 single point of a slab in our DFT code, 3 runs (16 to 52 atoms): 26 to 136 s each on 16 vCPUs (AMD EPYC, Intel Xeon)."]}